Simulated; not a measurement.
{"formula": "CsHIF7", "space_group": "P-1", "property": "band gap under pressure", "method": {"name": "r²SCAN, from cells of slightly less and more volume with the shape and atoms relaxed, at 0 K", "program": "dft", "known_error": "In our tests of r²SCAN on nine mostly stiff crystals without moments, the gap's dE/d ln V was on average 1.0 eV from the measured one and its dE/dP 7 meV per GPa, though a soft crystal's error per GPa can be many times that."}, "notes": ["The slopes leave out spin–orbit coupling, which can change them.", "The remaining notes are on the crystal's structure and ground state.", "The gap of a halide in r²SCAN is typically 25 to 35% too narrow, by our tests.", "With spin–orbit coupling a gap in r²SCAN is usually too narrow, so it needn't be nearer the real one than the gap without."], "caution": "Some of these results are doubtful; see the notes after them.", "structure": {"cell": {"a": 5.324, "b": 8.197, "c": 8.442, "alpha": 108.7, "beta": 106.31, "gamma": 92.14}, "sites": [["Cs", "2i", 0.1556, 0.3307, 0.2264], ["H", "2i", 0.1883, 0.7147, 0.5559], ["I", "2i", 0.3041, 0.1471, 0.7315], ["F", "2i", 0.0583, 0.8469, 0.5317], ["F", "2i", 0.115, 0.3307, 0.8327], ["F", "2i", 0.2264, 0.0367, 0.8886], ["F", "2i", 0.2716, 0.6165, 0.5852], ["F", "2i", 0.41, 0.9895, 0.2913], ["F", "2i", 0.4346, 0.7263, 0.0569], ["F", "2i", 0.4722, 0.3068, 0.6554]], "relaxed_in": "r²SCAN", "starting_structure": "a measured one from the Crystallography Open Database"}, "values": {"gap_slope_with_pressure_meV_per_GPa": -43.4, "gap_slope_with_log_volume_eV": 0.58, "least_direct_gap_slope_with_log_volume_eV": 0.5, "hydrostatic_bulk_modulus_GPa": 13.3}, "ground_state": {"method": "r²SCAN", "program": "dft", "energy_above_hull_meV_per_atom": 0, "band_gap_eV": 5.39, "band_gap_with_spin_orbit_eV": 5.03, "magnetic_order": "none"}, "notes_on_the_results": {"notes": ["With 2% less and more volume (steps of 0.02 in ln V), and the shape and atoms relaxed, the pressure changes by +0.29 and −0.25 GPa, which is a bulk modulus of 13.3 GPa. Each 1% of volume changes a by 0.50%, b by 0.30% and c by 0.29%, and the angles too.", "The r²SCAN gap changes by −12 meV when squeezed and by +11 meV when stretched, so dE/d ln V is 0.58 eV and dE/dP is −43.4 meV per GPa.", "The least direct gap changes by −10 meV when squeezed and by +10 meV when stretched, so its dE/d ln V is 0.50 eV and its dE/dP is −37.4 meV per GPa.", "A slope of under 1 eV in the volume is within the method's error, so even its sign is unsure."]}, "run_times": {"this_property": ["r²SCAN relaxation in a fixed cell, 11 runs (20 atoms, 128 k-points): from 21 s (1 step) to 77 s (8 steps) on 16 vCPUs (AMD EPYC), summing to 8.4 min.", "r²SCAN single point with band energies, 3 runs (20 atoms, 36 k-points): from 12 s (bands at 73 k-points) to 14 s (bands at 74 k-points) on 16 vCPUs (AMD EPYC), summing to 39 s.", "Together these used 2.4 vCPU-hours."]}}